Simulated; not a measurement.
{"series": "Core levels of the products of the adsorption of the compounds SiX4 on bare Ir(111)", "what_changes": "the ligands", "about": "These values are gathered from the members' own records, and the series may have further members that aren't given here. A pair of members is compared in the methods that have both. The methods disagree on it if two put it in opposite orders, each by more than any stated margin, and it's otherwise too close to tell if one is within that margin. Signs are counted likewise. A percentage is null where the mean size is within the margin. Agreement between methods doesn't show that they're right.", "quantities": [{"quantity": "Si 2p3/2 binding energy from the Fermi level, in eV", "methods_and_checks": ["Plane-wave PAW DFT in VASP 6.6.1, as the difference of total energies with and without a core hole, corrected on a surface for the hole's periodic images. Each functional takes the same structure, which r²SCAN+rVV10 in our DFT code relaxed, mostly from a learned potential's proposal. Each element's binding energies are tied to one measured line, so the functionals' agreement on their size shows little, and it's their changes between members that test them. The runs have a frozen core, and on our test molecules r²SCAN's 2p shifts of Al, Si, P and S were on average 6 to 7% larger than all-electron PySCF's, by up to 0.6 eV, and some metals' were off by as large a share or more. A small shift whose initial- and final-state parts nearly cancel can be off by a larger one. A member with unlike atoms of an element gives the sort that its note names. Unless the quantity names an element, that atom can be of another element from one member to the next, as the one that binds comes first. Outside metals each face has its own zero, its vacuum level, so a change of binding energy between faces includes that of their potentials, and spectra wouldn't show it as it stands. Members can differ in their site and coverage, and their own records have the known errors."], "members": [{"member": "SiH4", "note": "2p3/2 of Si in SiH, bonded to H, and to 3 Ir of the surface; its sort is unchecked against measurements", "r²SCAN": 99.86, "RPBE": 99.88, "PBEsol": 99.94}, {"member": "SiCl4", "note": "2p3/2 of Si in Cl3Si, bonded to 3 Cl, and to Ir of the surface; its sort is unchecked against measurements", "r²SCAN": 101.37, "RPBE": 101.31, "PBEsol": 101.31}, {"member": "SiBr4", "note": "2p3/2 of Si in Br2Si, bonded to 2 Br, and to 2 Ir of the surface; its sort is unchecked against measurements", "r²SCAN": 100.25, "RPBE": 100.25, "PBEsol": 100.34}], "agreement": {"margin": 0.1, "all methods": {"on_each_member's_sign": {"agree": 3, "disagree": 0}, "on_each_pair's_order": {"agree": 3, "disagree": 0}}, "RPBE against r²SCAN": {"on_each_member's_sign": {"agree": 3, "disagree": 0}, "on_each_pair's_order": {"agree": 3, "disagree": 0}, "mean_difference": -0.0133, "mean_absolute_difference_as_percent_of_the_mean_size": 0.0, "mean_absolute_difference_in_changes_between_members_as_percent_of_their_mean_size": 5.3}, "PBEsol against r²SCAN": {"on_each_member's_sign": {"agree": 3, "disagree": 0}, "on_each_pair's_order": {"agree": 3, "disagree": 0}, "mean_difference": 0.0367, "mean_absolute_difference_as_percent_of_the_mean_size": 0.1, "mean_absolute_difference_in_changes_between_members_as_percent_of_their_mean_size": 9.9}}}, {"quantity": "shift of the named atom's line from the free molecule's, in eV", "methods_and_checks": ["Plane-wave PAW DFT in VASP 6.6.1, as the difference of total energies with and without a core hole, corrected on a surface for the hole's periodic images. Each functional takes the same structure, which r²SCAN+rVV10 in our DFT code relaxed, mostly from a learned potential's proposal. Each element's binding energies are tied to one measured line, so the functionals' agreement on their size shows little, and it's their changes between members that test them. The runs have a frozen core, and on our test molecules r²SCAN's 2p shifts of Al, Si, P and S were on average 6 to 7% larger than all-electron PySCF's, by up to 0.6 eV, and some metals' were off by as large a share or more. A small shift whose initial- and final-state parts nearly cancel can be off by a larger one. A member with unlike atoms of an element gives the sort that its note names. Unless the quantity names an element, that atom can be of another element from one member to the next, as the one that binds comes first. Outside metals each face has its own zero, its vacuum level, so a change of binding energy between faces includes that of their potentials, and spectra wouldn't show it as it stands. Members can differ in their site and coverage, and their own records have the known errors."], "members": [{"member": "SiH4", "note": "2p3/2 of Si in SiH, bonded to H, and to 3 Ir of the surface; counted from free SiH4's Si bonded to 4 H; its sort is unchecked against measurements", "r²SCAN": -1.68, "RPBE": -1.87, "PBEsol": -1.52}, {"member": "SiCl4", "note": "2p3/2 of Si in Cl3Si, bonded to 3 Cl, and to Ir of the surface; counted from free SiCl4's Si bonded to 4 Cl; its sort is unchecked against measurements", "r²SCAN": -3.27, "RPBE": -3.25, "PBEsol": -3.03}, {"member": "SiBr4", "note": "2p3/2 of Si in Br2Si, bonded to 2 Br, and to 2 Ir of the surface; counted from free SiBr4's Si bonded to 4 Br; its sort is unchecked against measurements", "r²SCAN": -3.84, "RPBE": -3.73, "PBEsol": -3.49}], "agreement": {"margin": 0.1, "all methods": {"on_each_member's_sign": {"agree": 3, "disagree": 0}, "on_each_pair's_order": {"agree": 3, "disagree": 0}}, "RPBE against r²SCAN": {"on_each_member's_sign": {"agree": 3, "disagree": 0}, "on_each_pair's_order": {"agree": 3, "disagree": 0}, "mean_difference": -0.02, "mean_absolute_difference_as_percent_of_the_mean_size": 3.6, "mean_absolute_difference_in_changes_between_members_as_percent_of_their_mean_size": 13.9}, "PBEsol against r²SCAN": {"on_each_member's_sign": {"agree": 3, "disagree": 0}, "on_each_pair's_order": {"agree": 3, "disagree": 0}, "mean_difference": 0.25, "mean_absolute_difference_as_percent_of_the_mean_size": 8.5, "mean_absolute_difference_in_changes_between_members_as_percent_of_their_mean_size": 8.8}}}, {"quantity": "shift from the substrate's own line, of a surface atom that the species has changed, in eV", "methods_and_checks": ["Plane-wave PAW DFT in VASP 6.6.1, as the difference of total energies with and without a core hole, corrected on a surface for the hole's periodic images. Each functional takes the same structure, which r²SCAN+rVV10 in our DFT code relaxed, mostly from a learned potential's proposal. Each element's binding energies are tied to one measured line, so the functionals' agreement on their size shows little, and it's their changes between members that test them. The runs have a frozen core, and on our test molecules r²SCAN's 2p shifts of Al, Si, P and S were on average 6 to 7% larger than all-electron PySCF's, by up to 0.6 eV, and some metals' were off by as large a share or more. A small shift whose initial- and final-state parts nearly cancel can be off by a larger one. A member with unlike atoms of an element gives the sort that its note names. Unless the quantity names an element, that atom can be of another element from one member to the next, as the one that binds comes first. Outside metals each face has its own zero, its vacuum level, so a change of binding energy between faces includes that of their potentials, and spectra wouldn't show it as it stands. Members can differ in their site and coverage, and their own records have the known errors."], "members": [{"member": "SiH4", "note": "4f7/2 of surface Ir bonded to H and 9 Ir, and to Si of the species; its sort is unchecked against measurements", "r²SCAN": -0.02, "RPBE": -0.04, "PBEsol": -0.07}, {"member": "SiCl4", "note": "4f7/2 of surface Ir bonded to 9 Ir, and to Si of the species; its sort is unchecked against measurements", "r²SCAN": -0.23, "RPBE": -0.24, "PBEsol": -0.26}, {"member": "SiBr4", "note": "4f7/2 of surface Ir bonded to 9 Ir, and to Si of the species; its sort is unchecked against measurements", "r²SCAN": -0.4, "RPBE": -0.39, "PBEsol": -0.39}], "agreement": {"margin": 0.1, "all methods": {"on_each_member's_sign": {"agree": 2, "disagree": 0, "too_close_to_tell": 1}, "on_each_pair's_order": {"agree": 3, "disagree": 0}}, "RPBE against r²SCAN": {"on_each_member's_sign": {"agree": 2, "disagree": 0, "too_close_to_tell": 1}, "on_each_pair's_order": {"agree": 3, "disagree": 0}, "mean_difference": -0.00667, "mean_absolute_difference_as_percent_of_the_mean_size": 6.2, "mean_absolute_difference_in_changes_between_members_as_percent_of_their_mean_size": 7.9}, "PBEsol against r²SCAN": {"on_each_member's_sign": {"agree": 2, "disagree": 0, "too_close_to_tell": 1}, "on_each_pair's_order": {"agree": 3, "disagree": 0}, "mean_difference": -0.0233, "mean_absolute_difference_as_percent_of_the_mean_size": 13.8, "mean_absolute_difference_in_changes_between_members_as_percent_of_their_mean_size": 15.8}}}]}